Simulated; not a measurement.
{"formula": "In2AlAs3", "space_group": "I-4m2", "property": "point defect", "of": {"defect": "As vacancy", "site": ["As", "2c", 0, 0.5, 0.25]}, "method": {"name": "DD-RSH-CAM supercell at one k-point, with the atoms held where r²SCAN+rVV10 left them after a search in PBEsol, and corrected for its size", "program": "VASP 6.6.1, with our DFT code for the band gap and the permittivities, our DFT code for the step to the valence-band top, and pydefect 0.10.1 for the correction", "known_error": "Seven anion vacancies' levels were 0.2 eV from measured ones on average. Any check of this hybrid's levels against measurement, here or in the notes, used r²SCAN's step from the supercell's highest filled level to the valence-band top. None was repeated with the hybrid's own step, which is used here. That step is calculated in our DFT code, and is taken to be the same in VASP."}, "notes": ["Charges from +3 to −3 were calculated, in a supercell of 54 atoms whose images lie 12.6 Å apart. There, at one mean-value k-point, away from Γ, VASP relaxed 19 defect structures with PBEsol, and then, with r²SCAN+rVV10, the best at each charge that the defect held. A relaxation stops, often at its first step in the second functional, once it is predicted to gain under 4 meV more in the first or 8 meV in the second, and that gain is counted. One that runs out of steps may have up to 50 meV left. The size correction (after Kumagai and Oba) uses a static permittivity of 12.9 to 13.2 by axis. Of two sites it is on the one that is lowest at a charge of +3, by 0.42 eV in PBEsol. Its other charges were started only there, and on another site its levels may differ."], "caution": "The crystal's structure or ground state is in some doubt; see the notes after the results.", "structure": {"cell": {"a": 4.196, "c": 17.837}, "sites": [["In", "4e", 0, 0, 0.3374], ["Al", "2a", 0, 0, 0], ["As", "2c", 0, 0.5, 0.25], ["As", "4f", 0, 0.5, 0.5742]], "relaxed_in": "r²SCAN+rVV10", "starting_structure": "a calculated one, made by putting other elements into a structure from the Materials Project or the Crystallography Open Database and relaxing it with the learned potential PET-OMat"}, "values": {"host_band_gap_eV": 1.25, "stable_charges": [1, -1], "further_charges_may_be_stable": true, "transition_levels": [{"charges": "+1/-1", "above_valence_band_eV": 0.75, "below_conduction_band_eV": 0.5}]}, "ground_state": {"method": "r²SCAN+rVV10", "program": "our DFT code", "energy_above_hull_meV_per_atom": 13, "magnetic_order": "none"}, "notes_on_the_results": {"notes": ["VASP then ran DD-RSH-CAM on five of the defect's structures and on the perfect cell, with the atoms held. Those are the states that were stable in r²SCAN or might become so, and the hybrid hasn't tested any other charge. The valence-band top is the perfect cell's highest level, moved by DD-RSH-CAM's own step from its k-point to the true top, and the gap of 1.3 eV is DD-RSH-CAM's by our DFT code. The step from the perfect cell's highest filled level to the valence-band top is 0.23 eV, by two DD-RSH-CAM runs in our DFT code on r²SCAN+rVV10's structures: the perfect supercell at its one k-point, and the crystal's own cell on a k-mesh. Having only one k-point shifts that level, usually downwards through the exact exchange, and counting the step from it cancels that error. DD-RSH-CAM's share of exact exchange falls from 100% at short range to 10% at long range, which is the inverse of the crystal's electronic permittivity, and is half way between at 0.4 Å.", "As the Fermi level rises through the gap, the defect's charge goes from +1 to −1. (+1/−1) lies 0.75 eV above the valence-band top and 0.50 eV below the conduction-band bottom. It takes more than one electron at once, but there the charge 0 lies 0.06 eV higher, so near that a negative U isn't shown.", "Counting from the valence-band top, the study from r²SCAN+rVV10's energies, in HSE06's gap of 1.1 eV, has (+1/−1) at 0.57 eV. That puts (+1/−1) 0.55 eV below HSE06's conduction-band bottom.", "At a charge of +1, its 4 nearest In (at first 2.61 Å away) move by up to 0.5 Å outwards and 0.4 Å inwards. At a charge of −1, its 4 nearest In (at first 2.61 Å away) move about 0.35 Å inwards.", "The remaining notes are on the crystal's structure and ground state.", "At its size, the gap in r²SCAN+rVV10 is typically 20 to 40% too narrow, by our tests, and can be under half the real one."]}, "run_times": {"this_property": ["Our DFT code, r²SCAN DFPT permittivity and Born charges with their ground state (6 atoms, 144 k-points, 576-point k-mesh for the density and further k-points of its own for the field's response): 2.1 min on 4 vCPUs (AMD EPYC).", "Our DFT code, RPA@r²SCAN dielectric matrix at one q-point with its ground state (6 atoms, 9 k-points, 655 empty bands, 150 eV screening cutoff): 17 s on 16 vCPUs (AMD EPYC).", "Our DFT code, DD-RSH-CAM single point (6 atoms, 147 k-points): 52 s on 16 vCPUs (AMD EPYC).", "Our DFT code, r²SCAN single point, 2 runs (6 atoms): 9 s (243 k-points) and 10 s (64 k-points) on 4 vCPUs (AMD EPYC).", "Our DFT code, r²SCAN single point with band energies, 2 runs (6 atoms, 144 k-points): 7 s (bands at 3 k-points) and 16 s (bands at 87 k-points) on 4 vCPUs (AMD EPYC).", "Our DFT code, HSE06 single point (6 atoms, 147 k-points): 22 s on 16 vCPUs (AMD EPYC 9R45).", "Our DFT code, r²SCAN single point with band energies (6 atoms, 147 k-points, bands at 4 k-points): 6 s on 4 vCPUs (AMD EPYC 9R45).", "Our DFT code, r²SCAN DFPT Γ-point phonons, permittivity and Born charges with their ground state (6 atoms, 144 k-points, 576-point k-mesh for the density and further k-points of its own for the field's response): 3.1 min on 4 vCPUs (Intel Xeon 6975P-C).", "pydefect, finite-size charge corrections, 26 runs: 2 to 5 s each on 4 vCPUs (AMD EPYC), summing to 67 s.", "Our DFT code, DD-RSH-CAM single point of the perfect supercell for the step to the valence-band top (54 atoms, 1 k-point): 46 s on 16 vCPUs (Intel Xeon).", "Our DFT code, DD-RSH-CAM single point with band edges for the step to the valence-band top (6 atoms, 108 k-points): 34 s on 16 vCPUs (Intel Xeon).", "Its runs, timed or not, include those on the perfect crystal, and the semilocal search for the defect's structures."]}}